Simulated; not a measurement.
{"formula": "NiAl3", "space_group": "Pnma", "property": "relaxed structure and formation energy", "method": {"name": "r²SCAN", "program": "dft", "known_error": "On alloys and other crystals with few anions or none in our tests, it missed measured formation enthalpies by 0.05 eV per atom and volumes by 1.5% on average."}, "notes": ["A learned potential took the relaxation's first steps, and DFT finished it. No distortion of lower symmetry was looked for, except any that an order of spins or orbitals brings, so the crystal may be unstable against one.", "The hull is built from a list of measured and predicted phases of these elements, in the same method. Most of those were relaxed by a learned potential and then loosely by DFT, which in a few left the potential's cell as it was.", "In our tests the cohesive energies of 22 transition metals missed by 0.4 eV per atom on average, and a compound carries its elements' errors in proportion.", "The states at the Fermi level are averaged over about 0.1 eV.", "A label such as Al1 counts that element's sites, in the structure's order.", "The formation energy is relative to ferromagnetic fcc Ni and fcc Al.", "Our list of phases has no other structure of this formula, so none was compared."], "values": {"formation_energy_eV_per_atom": -0.412, "energy_above_hull_meV_per_atom": 0, "cohesive_energy_eV_per_atom": 4.27, "band_gap_eV": 0.0, "states_at_fermi_level_per_eV_per_atom": 0.26, "unenhanced_sommerfeld_coefficient_mJ_per_K2_per_mol_of_atoms": 0.62, "density_g_per_cm3": 4.05, "volume_Å3_per_atom": 14.32, "magnetic_order": "none", "dimensions_of_bonding": 3, "is_polar": false, "nearest_neighbours_Å": {"Ni–Al": 2.43}, "neighbours": {"Ni": "9 Al at 2.43 to 2.68 Å", "Al1": "3 Ni (1 at 2.43, 1 at 2.47 and 1 at 2.68 Å) and 10 Al at 2.77 to 3.16 Å", "Al2": "3 Ni (2 at 2.43 and 1 at 2.46 Å) and 9 Al at 2.72 to 3.16 Å"}, "shortest_distances_of_other_pairs_Å": {"Ni–Ni": 3.78}, "lowest_mixture_of_other_formulas": [{"formula": "Ni2Al3", "space_group": "P-3m1", "share_of_atoms": 0.625, "formation_energy_eV_per_atom": -0.64, "structure_is_from": "the Materials Project"}, {"formula": "Al", "share_of_atoms": 0.375}], "energy_above_that_mixture_meV_per_atom": -12}, "measured": ["Measured: band gap 0 eV (metallic, no gap).", "Measured: density 3.957 g/cm³ (X-ray).", "Measured: density 3.95 g/cm³ (ε).", "Measured: density 4 g/cm³.", "Measured: formation enthalpy -150.62 kJ/mol, or -0.39028 eV/atom (298 K).", "Measured: formation enthalpy -152 kJ/mol (ε, 298 K).", "Measured: formation enthalpy -150.62 kJ/mol (298 K)."], "structure": {"cell": {"a": 6.587, "b": 7.306, "c": 4.761}, "sites": [["Ni", "4c", 0.1297, 0.25, 0.0559], ["Al", "4c", 0.4902, 0.25, 0.9159], ["Al", "8d", 0.1707, 0.5568, 0.8657]], "relaxed_in": "r²SCAN", "before_relaxation": {"source": "a calculated one from the Materials Project", "space_group": "Pnma", "cell": {"a": 6.559, "b": 7.304, "c": 4.771}, "sites": [["Ni", "4c", 0.1289, 0.25, 0.0557], ["Al", "4c", 0.4896, 0.25, 0.9157], ["Al", "8d", 0.1713, 0.5561, 0.8638]]}}, "notes_on_the_results": {"notes": ["The relaxed crystal is itself among the listed phases, one from the Materials Project, and the Materials Project or the COD lists a sample in its space group.", "No lower state came from starting with parallel spins.", "Its electrons could fill whole bands, but these overlap the next by at least 1.95 eV."]}, "run_times": {"relaxation_and_ground_state": ["r²SCAN single point, 2 runs (16 atoms): 7 s (144 k-points, light settings) and 29 s (48 k-points, spin-polarised) on 4 vCPUs (Intel Xeon).", "r²SCAN single point, 3 runs (16 atoms): from 7 s to 35 s (both of those: 144 k-points, spin-polarised, light settings) on 16 vCPUs (Intel Xeon), summing to 50 s.", "r²SCAN relaxation (16 atoms, 180 k-points, 5 steps): 57 s on 16 vCPUs (Intel Xeon).", "r²SCAN single point with band energies (16 atoms, 200 k-points, bands at 188 k-points): 32 s on 16 vCPUs (Intel Xeon).", "Together these used 39 vCPU-minutes."]}}